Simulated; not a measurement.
{"formula": "FeWO4", "space_group": "P2/c", "property": "relaxed structure and ground state", "method": {"name": "vdW-DF3-opt2", "program": "VASP 6.6.1", "in_general": "The crystal is relaxed with density functional theory in VASP, a plane-wave PAW code, using vdW-DF3-opt2, a nonlocal van der Waals functional, with spin. DFT starts from a learned potential's guess (PET-MAD or PET-OMat) where that lies near the starting structure, and from the starting structure too where the guess goes far. A few collinear magnetic orders are tried wherever a moment survives, and the relaxation keeps the starting symmetry unless such an order lowers it. All this is at 0 K, for perfectly ordered crystals, without zero-point energy, spin–orbit coupling or a Hubbard U. VASP gives the energies, forces and stresses, and our own optimiser moves the atoms and the cell, with the stress corrected for the finite cutoff.", "caveats": ["This functional's exchange is a GGA's, which makes a magnetic insulator's gap far too narrow, or closes it. In our test rev-vdW-DF2 gave NiCl₂ 1.0 eV, where HSE06 gave 4.2.", "The ground state's runs didn't search the filling of the open d or f shell, so a state of lower energy, perhaps with a gap, may have been missed."]}, "notes": ["This functional's exchange is a GGA's, which makes a magnetic insulator's gap far too narrow, or closes it. In our test rev-vdW-DF2 gave NiCl₂ 1.0 eV, where HSE06 gave 4.2."], "values": {"volume_Å3_per_atom": 10.92, "density_g_per_cm3": 7.7, "formation_energy_eV_per_atom": -1.951, "band_gap_eV": 0.0, "magnetic_order": "antiferromagnetic", "net_spin_moment_μB_per_formula_unit": 0.0, "largest_atomic_spin_moment_μB": 3.26}, "structure": {"cell": {"a": 4.663, "b": 5.678, "c": 4.949, "beta": 89.31}, "sites": [["Fe", "2e", 0, 0.151, 0.25], ["W", "2f", 0.5, 0.6738, 0.25], ["O", "4g", 0.2426, 0.1262, 0.5992], ["O", "4g", 0.2786, 0.3879, 0.0741]], "relaxed_in": "vdW-DF3-opt2", "starting_structure": "a measured one from the Crystallography Open Database", "before_relaxation": {"space_group": "P2/c", "cell": {"a": 4.73, "b": 5.703, "c": 4.952, "beta": 90}, "sites": [["Fe", "2e", 0, 0.1744, 0.25], ["W", "2f", 0.5, 0.6799, 0.25], ["O", "4g", 0.2462, 0.1256, 0.6096], ["O", "4g", 0.2841, 0.395, 0.066]]}}, "measured": ["Measured at an unlisted temperature: a = 4.730 Å, b = 5.703 Å, c = 4.952 Å and β = 90.00° (Zeitschrift für Kristallographie 124, 192, 1967; COD 9008124). The relaxed volume is 1.9% smaller. In the measured cell, the relaxed fractional coordinates put every atom within 0.14 Å of its measured place."], "notes_on_the_results": {"notes": ["Relaxed FeWO₄: space group P2/c, 12 atoms in the primitive cell, 10.92 Å³ per atom, 7.70 g/cm³", "Neighbours: Fe has 6 O (2 at 2.06, 2 at 2.07 and 2 at 2.08 Å) [FeO₆ octahedron, angles 81 to 98°]. W has 6 O (2 at 1.82, 2 at 1.93 and 2 at 2.12 Å) [WO₆ octahedron, uneven bonds, angles 77 to 103°]. O1 has 1 W at 1.82 Å and 2 Fe at 2.07 and 2.08 Å. O2 has 2 W at 1.93 and 2.12 Å and 1 Fe at 2.06 Å. The shortest Fe–Fe distance is 3.01 Å, W–W 3.17 Å and Fe–W 3.52 Å.", "Formation energy: −1.951 eV per atom, from ferromagnetic bcc Fe (space group Im-3m), bcc W (space group Im-3m) and O₂ molecules.", "Magnetism: antiferromagnetic, with no net moment. Spins are parallel out to 3.01 Å, and opposed in half of the Fe–Fe pairs at 4.67 Å and in none at 4.95 Å. The spins form alternating (100) layers, 4.7 Å apart. The moments within atomic spheres, whose radii are about 0.4 of each atom's shortest bond and so grow with it, are Fe ±3.26, O1 ±0.05 μB.", "This is the lowest state found from 13 collinear starts. On the structure relaxed from parallel spins, rougher runs with fewer k-points give the states these energies in meV per Fe, by the share of Fe–Fe pairs that are opposed: this order (none at 3.03 Å, none at 4.64 Å, all at 4.66 Å and none at 5.69 Å), −12.3; none at 3.03 Å, all at 4.64 Å, all at 4.66 Å and all at 5.69 Å, −7.3; none at 3.03 Å, all at 4.64 Å, none at 4.66 Å and all at 5.69 Å, −2.9; parallel, 0; all at 3.03 Å, all at 4.64 Å, none at 4.66 Å and none at 5.69 Å, +85. With each relaxed and with the full k-points, this state lies 13.4 meV per Fe below parallel spins. The list leaves out further states, from +34 up.", "Band gap (vdW-DF3-opt2): none, or under 0.05 eV, as the valence and conduction bands touch or nearly do. They are at most 0.02 eV apart, and the search goes no further. The density of states at the Fermi level, averaged over about 0.1 eV, is 0.32 per eV per atom."]}, "run_times": {"this_calculation": ["VASP, vdW-DF3-opt2 single point, 9 runs (12 atoms): from 1.8 min (36 k-points, spin-polarised, light settings) to 7.9 min (360 k-points, spin-polarised) on 16 vCPUs, summing to 31 min.", "VASP, vdW-DF3-opt2 single point, 12 runs (24 atoms, spin-polarised): from 3.1 min (54 k-points, light settings) to 19 min (180 k-points) on 32 vCPUs, summing to 74 min.", "The learned potential PET-OMat, finite-difference Hessian to precondition DFT's relaxation, 5 runs: from 8 s (12 atoms) to 10 s (24 atoms) on 4 vCPUs (AMD EPYC), summing to 44 s.", "VASP, vdW-DF3-opt2 relaxation, 3 runs (12 atoms): from 8.2 min (160 k-points, 3 steps) to 18 min (144 k-points, spin-polarised, 5 steps) on 16 vCPUs, summing to 42 min.", "VASP, vdW-DF3-opt2 relaxation, 2 runs (24 atoms, spin-polarised): 17 min (72 k-points, 4 steps) and 65 min (90 k-points, 6 steps) on 32 vCPUs.", "VASP, vdW-DF3-opt2 single point with band energies (24 atoms, 180 k-points, bands at 163 k-points, spin-polarised): 44 min on 32 vCPUs (AMD EPYC).", "Together these used 126 vCPU-hours."]}}